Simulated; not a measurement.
{"material": "amorphous Sb₃₇Te₆₃", "nominal_atomic_percent": {"Sb": 37.0, "Te": 63.0}, "how_its_cells_were_made": "A learned potential (a NEP) cooled 6 melts of about 100 atoms (starting temperature 1200 K) at 2.1 K/ps, under 0.3 GPa, and another, PET-MAD, annealed them. VASP, in r²SCAN+rVV10 without spin, then relaxed each glass's atoms and volume at 0 K. The melts were cooled under a load, which was chosen to bring six trial glasses near their measured densities. So fast a quench leaves more disorder than a real glass has, and the composition may really crystallise or unmix.", "remarks": ["Some of these results are doubtful; see the notes after them."], "cells": 5, "density": {"method": "The volume that VASP's r²SCAN+rVV10 gave after the learned potential's quench.", "known_error": "It was about 4% under the measured density in 32 chalcogenide glasses and films.", "g_per_cm3": 5.9}, "thermal_conductivity": {"method": "Calculated by the harmonic theory of Allen and Feldman, in r²SCAN+rVV10 without spin, by our plane-wave PAW DFT code. That relaxed each cell's atoms again at its volume, to 0.003 eV/Å, and found its force constants by perturbation theory, at 300 eV and Γ. They were interpolated to 4×4×4 wavevectors, with the long-ranged forces of the Born charges. Those forces are left out in cells 3 and 5, where the filled and empty levels at that k-point, which may be a defect's, lie within 0.5 eV, and the levels there are smeared by 0.05 eV. A mode's diffusivity sums its couplings to the others by the heat flux, and we gave that sum's delta function a Gaussian's standard deviation of 0.26 to 0.27 meV, which is four spacings of the lower half of the modes. The modes have Bose–Einstein statistics, and the structure is frozen at every temperature. Anharmonicity, the long free paths of sound waves, any electrons' heat and a film's interfaces are left out.", "known_error": "It usually reads low, and it failed its check on changes. For about 35 chalcogenide glasses and films at room temperature, it gave a median of about 0.75 of the measured value, and 0.6 to 1.15 for eight in ten. Most bulk selenides read about 0.7, as did Ge₂Sb₂Te₅, the best-measured film, while one laboratory's films and two Te-rich glasses mostly read high. It followed the changes among bulk Ge–Ga–Se glasses, but among like tellurides it did worse than assuming none. Other temperatures are unchecked, and many such glasses soften or crystallise below 600 K.", "numerical_tests": "In tests on about ten chalcogenide cells, another k-point moved the value at 300 K by up to 4%, and the recommended 500 eV by about 1% at most. Leaving out the Born charges' forces lowered it by 2 to 6%. VASP's force constants, with our own sum, gave 7% more in one cell. Twice the atoms moved GeSe₂'s by −1 ± 3%.", "cautions": ["Some of these results are doubtful; see the notes after them."], "at_300_k_w_per_m_k": 0.171, "its_standard_error_over_the_cells": 0.004, "by_cell_at_300_k_w_per_m_k": {"1": 0.166, "2": 0.173, "3": 0.182, "4": 0.176, "5": 0.156}, "thermal_diffusivity_at_300_k_mm2_per_s": 0.148, "by_temperature_w_per_m_k": {"100 K": 0.159, "150 K": 0.166, "200 K": 0.169, "250 K": 0.17, "300 K": 0.171, "400 K": 0.171, "500 K": 0.172, "600 K": 0.172}, "notes_on_the_results": {"cautions": ["In cells 4 and 5, some interpolated modes away from Γ are imaginary, and are left out."]}}, "minimum_thermal_conductivity": {"method": "Cahill and Pohl's formula, for comparison, with the speeds of sound from Voigt's averages of VASP's r²SCAN+rVV10 elastic constants. For those a learned potential proposed how the ions follow a strain.", "known_error": "It reads high. For about 35 chalcogenides, the value at 300 K was a median 1.3 times the measured one, and 1.1 to 2.1 for eight in ten. Such cells' Young's moduli average about 14% under the measured ones, so the speeds are probably a little low.", "longitudinal_and_transverse_speeds_km_per_s": [2.25, 1.19], "at_300_k_w_per_m_k": 0.24, "at_high_temperature_w_per_m_k": 0.24}, "thermodynamics": {"method": "Our harmonic sums over the same r²SCAN+rVV10 modes of our DFT code, at constant volume.", "known_error": "They weren't checked against measurements. They leave out anharmonicity, expansion, the glass transition and the configurational entropy.", "heat_capacity_j_per_g_k": {"100 K": 0.17, "150 K": 0.185, "200 K": 0.19, "250 K": 0.193, "300 K": 0.195, "400 K": 0.197, "500 K": 0.197, "600 K": 0.198}, "vibrational_entropy_at_300_k_j_per_k_and_mole_of_atoms": 50.9, "zero_point_energy_mev_per_atom": 16.5}, "vibrations": {"method": "Our sums over the same harmonic r²SCAN+rVV10 modes and Allen–Feldman diffusivities of our DFT code, with the cells pooled. A participation ratio is 1 where all atoms share a mode's energy equally.", "known_error": "They weren't checked against measurements. In four cells of various glasses, VASP's wavenumbers agreed within about 5 cm⁻¹ (root mean square). So small a cell describes the lowest band poorly, and overstates a localised mode's participation ratio.", "columns": ["per cent of the modes", "their mean diffusivity in mm²/s", "per cent of the conductivity at 300 K", "their mean participation ratio at Γ", "per cent of the infrared intensity at Γ, by the Born charges of cells 1, 2 and 4"], "by_wavenumber_per_cm": {"0 to 20": [3.7, 0.52, 13.3, 0.43, 1.5], "20 to 40": [13.3, 0.28, 25.6, 0.52, 6.0], "40 to 60": [17.5, 0.191, 22.8, 0.52, 10.3], "60 to 80": [16.0, 0.147, 16.0, 0.46, 17.8], "80 to 100": [10.7, 0.094, 6.8, 0.3, 13.4], "100 to 120": [7.8, 0.065, 3.4, 0.2, 19.0], "120 to 140": [9.8, 0.072, 4.7, 0.27, 17.7], "140 to 160": [13.1, 0.064, 5.5, 0.3, 10.5], "160 to 180": [8.0, 0.034, 1.8, 0.19, 3.7], "180 to 200": [0.1, 0.0, 0.0, 0.03, 0.1]}}, "dielectric_response": {"method": "Perturbation theory in r²SCAN+rVV10 by our DFT code, on one shifted k-point, with the ions' part from the harmonic modes at Γ. One soft mode can dominate that part in a cell, so these are medians over cells 1, 2 and 4.", "known_error": "These weren't checked against measurements, and defect levels in a quenched cell's gap can inflate them. In 99 chalcogenide cells the electronic constant was a median 6% above that of a method in VASP, and the static one 9%. In cells 1, 2 and 4, the program warned that the k-points may be too few for this response.", "electronic_dielectric_constant": 20.5, "static_dielectric_constant": 64.7, "mean_born_charges_e": {"Sb": 3.6, "Te": -2.09}}, "notes_on_the_results": {"remarks": ["5 of the 6 melts showed Bragg peaks at first, and ended amorphous only when cooled again, faster.", "1 of the 6 melts ended with crystallites or stacked layers, and is left out."]}, "run_times": ["r²SCAN+rVV10 relaxation, perturbation theory with a field and Allen–Feldman sums in our DFT code, 3 runs (98 to 102 atoms): 2,975 to 3,563 s each on 16 vCPUs (AMD EPYC).", "r²SCAN+rVV10 relaxation, perturbation theory and Allen–Feldman sums in our DFT code, 2 runs (98 to 102 atoms): 2,877 to 3,302 s each on 16 vCPUs (AMD EPYC)."]}